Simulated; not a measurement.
{"formula": "Ba3Co(CN)3", "space_group": "P6_3/m", "property": "band gap", "method": {"name": "HSE06, without phonons or spin–orbit coupling, but for the values that name the coupling", "program": "dft", "known_error": "In our tests on eight compounds of Cr, Fe, Co or Ni without moments, HSE06's gap was always wider than the measured one, by 0.5 to 2.3 eV, about as much as it lay above plain r²SCAN's."}, "notes": ["If this gap lies between the filled and the empty d levels of Co, HSE06 may overstate it, since in pyrite it sets such levels over 1 eV farther apart than GW does (Zhang and Jiang, 2021, Front. Chem. 9, 747972).", "HSE06's band edges were sought on its k-mesh, at points where the ground state's bands lie at or near their edges, and where its own levels pointed to a narrower gap. So a place that symmetry doesn't fix is usually taken from those bands, and is only rough.", "Coordinates of k are in the reciprocal axes of the conventional cell."], "structure": {"cell": {"a": 9.069, "c": 5.775}, "sites": [["Ba", "6h", 0.3775, 0.0691, 0.25], ["Co", "2c", "1/3", "2/3", 0.25], ["C", "6h", 0.156, 0.6941, 0.25], ["N", "6h", 0.0317, 0.7155, 0.25]], "relaxed_in": "r²SCAN", "starting_structure": "a calculated one from the Materials Project"}, "values": {"band_gap_eV": 1.18, "gap_type": "indirect", "valence_top_at": "H", "conduction_bottom_at": "Γ", "least_direct_gap_eV": 1.75, "least_direct_gap_at": "near k = (0, 0, 0.27)", "band_gap_with_spin_orbit_eV": 1.18}, "ground_state": {"method": "r²SCAN", "program": "dft", "energy_above_hull_meV_per_atom": 0, "band_gap_eV": 0.79, "magnetic_order": "none"}, "notes_on_the_results": {"notes": ["Spin–orbit coupling doesn't change the gap in r²SCAN on this structure, and so is taken not to change HSE06's."]}, "run_times": {"this_property": ["HSE06 single point with band energies (20 atoms, 45 k-points, bands at 5 k-points): 35 s on 16 vCPUs (AMD EPYC).", "HSE06 single point (20 atoms, 45 k-points): 1.8 min on 16 vCPUs (AMD EPYC).", "r²SCAN+SOC single point with band energies (20 atoms, 45 k-points, with a search for the band edges over many further k-points): 19 s on 16 vCPUs (AMD EPYC).", "Together these used 44 vCPU-minutes.", "Of these, the runs added for a study of the band edges with spin–orbit coupling (methods run: r²SCAN+SOC) used 5.1 vCPU-minutes.", "A calculation may also rest on runs that weren't added for it."]}}